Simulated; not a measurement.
{"formula": "Ce3Pt4", "space_group": "R-3", "property": "magnetic ordering temperature, exchange couplings and magnons", "method": {"name": "r²SCAN linear response, with a classical Monte Carlo", "program": "The DFT code and UppASD 6.0.2"}, "notes": ["The spins are turned slightly, with all the electrons free to relax, and the energy is mapped on E = −Σ J e·e over pairs of unit vectors, so a positive J favours parallel spins.", "The response is on a k-mesh of 320 points, with 152 empty bands and a smearing of 0.1 eV.", "The Curie–Weiss temperature is much rougher than an ordering temperature, and can have the wrong sign where couplings compete.", "The remaining notes are on the crystal's structure and ground state.", "r²SCAN leaves the 4f electron of trivalent Ce at the Fermi level, which can make an insulator a metal. A partly filled 4f shell has several states in r²SCAN, and a calculation can end in one that is up to 0.1 eV per atom above the lowest.", "r²SCAN can give a metal moments that are too large, or that the real one lacks, and can choose the wrong order."], "caution": "Some of these results are doubtful; see the notes after them.", "values": {"curie_temperature_K": null}, "structure": {"cell": {"a": 13.697, "c": 5.741}, "sites": [["Ce", "18f", 0.0437, 0.2095, 0.241], ["Pt", "3a", 0, 0, 0], ["Pt", "3b", 0, 0, 0.5], ["Pt", "18f", 0.0565, 0.2776, 0.7212]], "relaxed_in": "r²SCAN", "starting_structure": "a calculated one from the Materials Project"}, "ground_state": {"method": "r²SCAN", "program": "dft", "energy_above_hull_meV_per_atom": 4, "magnetic_order": "ferromagnetic", "kind_of_order_is_decided_in_this_method": false}, "notes_on_the_results": {"notes": ["Because of the f moments of Ce, none of the figures below is given as a value.", "In this calculation it is a metal. Its spins are Ce 0.96 μB, with what they induce around them. Spin–orbit coupling is left out, and the functional describes the f moments of Ce badly, so what follows may be far from the truth.", "The chief couplings in meV, each with the first atom's number of such neighbours: Ce–Ce +3.75 (1 at 3.54 Å), +0.45 (2 at 3.81 Å), +0.50 (2 at 3.96 Å), +0.42 (2 at 4.05 Å), +0.83 (2 at 4.54 Å), +0.78 (2 at 5.55 Å). They are chosen by strength, number and nearness, and the strongest left out is Ce–Ce +1.24 (1 at 6.03 Å).", "All of one atom's couplings add up to: Ce +14.3 meV. The model fades them out between 7 and 14 Å, and each sum is of the faded ones, though the chief couplings are given whole. Couplings that aren't listed change these sums markedly.", "In the model this order is stable against every small turn, so no spiral, canting or other order lies lower.", "In a classical Monte Carlo (UppASD) it orders at 45 K, against 55 K in mean field. Moments this small change their size as they turn, which the model leaves out, so the temperatures may be wrong by a factor of two or more. The Curie–Weiss temperature is +55 K.", "Magnons, by UppASD's linear spin-wave theory without anisotropy: their band is 44 meV wide, and the stiffness D of ħω = Dq² is 114 meV Å², the geometric mean of three principal values that run from 74 to 140. That is an exchange stiffness A of 0.84 pJ/m. The higher magnons would be broadened by the electrons' spin flips. The model holds these small moments at a fixed size, so its magnons may be far off.", "The remaining notes are on the crystal's structure and ground state.", "The magnetic order is undecided, since the lowest states are too close to rank with confidence."]}, "run_times": {"this_property": ["r²SCAN single point (14 atoms, 54 k-points, spin-polarised, light settings): 2.1 min on 4 vCPUs (AMD EPYC).", "r²SCAN single point with exchange couplings (14 atoms, 320 k-points, spin-polarised): 71 min on 16 vCPUs (AMD EPYC).", "UppASD, classical Heisenberg Monte Carlo temperature scan with the model's ground state and spin waves (6 spins and 663 couplings per cell, supercells of some thousands of spins): 42 s on 16 vCPUs (AMD EPYC).", "Together these used 19 vCPU-hours."]}}